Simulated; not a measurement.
{"formula": "BaAg2InTe4", "space_group": "I-42m", "property": "electric field gradients and quadrupole couplings", "method": {"name": "r²SCAN+rVV10", "program": "dft", "known_error": "In our tests on 74 crystals, 83 quadrupole couplings of various elements lay typically 10% from the measured ones, and within 25% four times in five, though small ones can be far off."}, "notes": ["The gradients are for atoms at rest. Vzz is the tensor's principal value of largest size. A coupling is the size of eQVzz/h, for the isotope's tabulated quadrupole moment Q (Stone, IAEA, INDC(NDS)-0833, 2021).", "Spin–orbit coupling is left out, which can move the gradients at and beside In and Te. In our tests it moved some heavy elements' by next to nothing, and Bi's in Bi₂Se₃ by over half."], "caution": "Some of these results are doubtful; see the notes after them.", "values": {"sites": {"Ag": {"Vzz_1e21_V_per_m2": 9.23, "asymmetry": 0.0}, "Ba": {"Vzz_1e21_V_per_m2": -1.64, "asymmetry": 0.0, "isotope": "137Ba", "quadrupole_coupling_size_MHz": 9.34, "highest_NQR_line_MHz": 4.67}, "In": {"Vzz_1e21_V_per_m2": 0.19, "asymmetry": 0.0, "Vzz_axis": "along c", "isotope": "115In", "quadrupole_coupling_size_MHz": 3.5, "highest_NQR_line_MHz": 0.583}, "Te": {"Vzz_1e21_V_per_m2": -38.6, "asymmetry": 0.11}}}, "structure": {"cell": {"a": 7.737, "c": 8.678}, "sites": [["Ag", "4d", 0, 0.5, 0.25], ["Ba", "2a", 0, 0, 0], ["In", "2b", 0, 0, 0.5], ["Te", "8i", 0.2095, 0.2095, 0.3146]], "relaxed_in": "r²SCAN+rVV10", "starting_structure": "a calculated one from the Alexandria database"}, "ground_state": {"method": "r²SCAN+rVV10", "program": "dft", "energy_above_hull_meV_per_atom": 55, "magnetic_order": "none"}, "notes_on_the_results": {"notes": ["By Löwdin's projections, In's p orbital along the axis of Vzz holds 0.60 electrons, and the two across it 0.60 each on average. These counts move charge from anions to cations, so they compare only between sites with like neighbours, and to about 0.03 electron. In our tests an imbalance of under 0.2 electron followed the gradient poorly.", "At Ag, Ba and Te, a coarser mesh of k-points may change the gradient by up to a quarter, or by 0.04 × 10²¹ V/m² where it is small."]}, "run_times": {"this_property": ["r²SCAN+rVV10 single point with electric field gradients, 2 runs (8 atoms): 17 s (9×9×9 k-mesh) and 27 s (1,536 k-points) on 16 vCPUs (AMD EPYC).", "r²SCAN+rVV10 single point (8 atoms, 7×7×7 k-mesh): 25 s on 4 vCPUs (AMD EPYC).", "Together these used 13 vCPU-minutes."]}}